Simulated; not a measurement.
{"formula": "NaCePu2S4", "space_group": "P2/m", "property": "relaxed structure and formation energy", "method": {"name": "r²SCAN", "program": "dft", "known_error": "On compounds of Pa to Cm in our tests, with or without rVV10, it missed over 50 measured formation enthalpies by 0.07 to 0.08 eV per atom and 147 volumes by 2.2% on average."}, "notes": ["A learned potential took the relaxation's first steps, and DFT finished it. No distortion of lower symmetry was looked for, except any that an order of spins or orbitals brings, so the crystal may be unstable against one.", "The values with spin–orbit coupling rest on a further run, with no atom moved and the spins started along c. All the others leave it out. With Pa to Cm we haven't tested the coupling's effect on the formation energy against measurement, and it can differ much between functionals and between programs.", "The hull is built from a list of measured and predicted phases of these elements, in the same method. Most of those were relaxed by a learned potential and then loosely by DFT, which in a few left the potential's cell as it was.", "In our tests the cohesive energies of Th to Cm missed by up to 1 eV per atom.", "The density takes Pu's mass number as 244.", "The states at the Fermi level are averaged over about 0.1 eV.", "A label such as Pu1 counts that element's sites, in the structure's order.", "The formation energy is relative to bcc Na, fcc Ce, distorted δ-Pu (not its usual form, antiferromagnetic in r²SCAN, unlike the real metal) and orthorhombic S₈.", "Our list of phases has no other structure of this formula, so none was compared.", "r²SCAN leaves the 4f electron of trivalent Ce at the Fermi level, which can make an insulator a metal. A partly filled 4f shell has several states in r²SCAN, and a calculation can end in one that is up to 0.1 eV per atom above the lowest.", "A partly filled 5f shell has several states in r²SCAN, and a calculation can end in one that is up to 0.1 eV per atom above the lowest, with another gap and another ranking of the magnetic orders. In our tests, r²SCAN's volumes for metals with moments on plutonium ran from 6% too small to 10% too large.", "The moments on plutonium are the spins alone, without the orbital moment, which opposes the spin and is usually as large or larger. The real moments on plutonium, and their order, may be quite different, and in many such metals they vanish. With five 5f electrons plutonium's real moment is about 1 μB at most, and with six it is zero, so a larger spin here doesn't mean a larger real moment.", "Plutonium has no stable isotope, so this crystal is radioactive.", "DFT can miss strong correlation in the 5f bands of plutonium, so the real states at the Fermi level may be quite different.", "r²SCAN can give a metal moments that are too large, or that the real one lacks, and can choose the wrong order.", "The moment on Ce is the spin alone, without the orbital moment, which opposes the spin and is usually larger."], "caution": "Some of these results are doubtful; see the notes after them.", "values": {"formation_energy_eV_per_atom": -2.114, "energy_above_hull_meV_per_atom": 24, "cohesive_energy_eV_per_atom": 5.03, "band_gap_eV": 0.0, "states_at_fermi_level_per_eV_per_atom": 0.45, "unenhanced_sommerfeld_coefficient_mJ_per_K2_per_mol_of_atoms": 1.06, "density_g_per_cm3": 6.88, "volume_Å3_per_atom": 23.5, "magnetic_order": "ferrimagnetic", "kind_of_order_is_decided_in_this_method": false, "net_moment_μB_per_formula_unit": 1.17, "formation_energy_with_spin_orbit_eV_per_atom": -2.084, "band_gap_with_spin_orbit_eV": 0.0, "states_at_fermi_level_with_spin_orbit_per_eV_per_atom": 0.47, "dimensions_of_bonding": 3, "is_polar": false, "nearest_neighbours_Å": {"Pu–S": 2.84, "Ce–S": 2.87, "Na–S": 2.87}, "neighbours": {"Na": "6 S (2 at 2.87 and 4 at 2.90 Å) [NaS₆ octahedron]", "Ce": "6 S (2 at 2.87 and 4 at 2.89 Å) [CeS₆ octahedron]", "Pu1": "6 S at 2.85 Å [PuS₆ octahedron]", "Pu2": "6 S (4 at 2.84 and 2 at 2.85 Å) [PuS₆ octahedron]", "S1": "3 Pu at 2.85 Å, 1 Na at 2.87 Å and 2 Ce at 2.89 Å", "S2": "3 Pu (2 at 2.84 and 1 at 2.85 Å), 1 Ce at 2.87 Å and 2 Na at 2.90 Å"}, "lowest_mixture_of_other_formulas": [{"formula": "PuS", "space_group": "R-3m", "share_of_atoms": 0.5, "formation_energy_eV_per_atom": -2.183, "structure_is_from": "the Materials Project"}, {"formula": "NaCeS2", "space_group": "R-3m", "share_of_atoms": 0.5, "formation_energy_eV_per_atom": -2.094, "structure_is_from": "the Materials Project"}], "energy_above_that_mixture_meV_per_atom": 24}, "structure": {"cell": {"a": 6.942, "b": 4.03, "c": 7.107, "beta": 108.98}, "sites": [["Na", "1a", 0, 0, 0], ["Ce", "1e", 0.5, 0.5, 0], ["Pu", "1f", 0, 0.5, 0.5], ["Pu", "1g", 0.5, 0, 0.5], ["S", "2m", 0.2473, 0, 0.7455], ["S", "2n", 0.2537, 0.5, 0.2558]], "relaxed_in": "r²SCAN", "before_relaxation": {"source": "a calculated one from the Alexandria database", "space_group": "P2/m", "cell": {"a": 6.938, "b": 4.01, "c": 6.964, "beta": 109.3}, "sites": [["Na", "1a", 0, 0, 0], ["Ce", "1e", 0.5, 0.5, 0], ["Pu", "1f", 0, 0.5, 0.5], ["Pu", "1g", 0.5, 0, 0.5], ["S", "2m", 0.2483, 0, 0.7422], ["S", "2n", 0.2568, 0.5, 0.2596]]}}, "notes_on_the_results": {"notes": ["Through its 6 S, Na shares edges with 2 Na, 4 Ce and 6 Pu, and corners with 6 Pu. Through its 6 S, Ce shares edges with 4 Na, 2 Ce and 6 Pu, and corners with 6 Pu. Through its 6 S, Pu1 shares edges with 4 Na, 2 Ce and 6 Pu, and corners with 6 Ce. Through its 6 S, Pu2 shares edges with 2 Na, 4 Ce and 6 Pu, and corners with 6 Na.", "The magnetic order is undecided, since most of the net moment is that of Ce spins, alone or in chains or layers, on which the other spins' couplings largely cancel, and no order was obtained that differs only in that these alternate."]}, "run_times": {"relaxation_and_ground_state": ["The learned potential PET-OMat, first guess at the structure, which DFT may not use (8 atoms): 10 s on 4 vCPUs (AMD EPYC).", "r²SCAN single point, 7 runs (8 atoms, spin-polarised): from 1.9 min (54 k-points) to 5.6 min (168 k-points, light settings) on 4 vCPUs (Intel Xeon), summing to 23 min.", "r²SCAN single point, 18 runs (spin-polarised): from 23 s (8 atoms, 200 k-points, light settings) to 16 min (16 atoms, 105 k-points, light settings) on 16 vCPUs, summing to 90 min.", "r²SCAN single point (16 atoms, 216 k-points, spin-polarised): 19 min on 32 vCPUs (Intel Xeon).", "r²SCAN relaxation, 2 runs (spin-polarised): 3.6 min (16 atoms, 216 k-points, 4 steps) and 3.8 min (8 atoms, 240 k-points, 6 steps) on 16 vCPUs.", "r²SCAN relaxation (16 atoms, 120 k-points, spin-polarised, 5 steps): 29 min on 32 vCPUs (Intel Xeon).", "r²SCAN relaxation, with its SCF unconverged (16 atoms, 120 k-points, spin-polarised): 3.7 min on 16 vCPUs (AMD EPYC).", "r²SCAN single point, with its SCF unconverged (16 atoms, 216 k-points, spin-polarised): 10 min on 16 vCPUs (Intel Xeon).", "r²SCAN single point with band energies (16 atoms, 216 k-points, bands at 154 k-points, spin-polarised): 6.8 min on 16 vCPUs (Intel Xeon).", "r²SCAN single point with density of states (16 atoms, 70 k-points, 560-point k-mesh for the density of states, spin-polarised): 1.7 min on 16 vCPUs (AMD EPYC).", "r²SCAN+SOC single point with density of states (16 atoms, 70 k-points, 560-point k-mesh for the density of states): 27 min on 16 vCPUs (AMD EPYC).", "Together these used 67 vCPU-hours."]}}